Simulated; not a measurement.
{"formula": "Y4Si3", "space_group": "I-43d", "property": "surface energy and work function", "of": {"face": "(1 0 0)", "terminations": ["Si, with 2 Y at 0.52 Å beneath it as cut", "2 Y, with 2 Si at 0.58 Å beneath it as cut"]}, "method": {"name": "r²SCAN on a slab", "program": "dft", "known_error": "In our r²SCAN tests, work functions were 0.2 eV too low on average and up to 0.7 (37 faces of 16 crystals), and five elements' mean surface energies within 21% of measurement; compounds' are untested."}, "notes": ["The surface stress is rough: in our test on one face of a metal, it went from 0.8 to 1.9 N/m with the mesh and the thickness.", "The cut breaks 20.7 Y–Si (2.88 to 3.22 Å) and 5.2 Y–Y (3.44 Å) bonds per nm², for the two new faces together.", "The slab's two sides differ, so its energy and stress are their means, and any pair of numbers is in the order of the terminations.", "The slab is bare and stoichiometric. A learned potential (PET-OMat) chose its cut and starting positions, from which r²SCAN relaxed it, with its middle held. A reconstruction may have been missed, and no other thickness was tried."], "values": {"mean_surface_energy_J_per_m2": 1.42, "work_function_eV": [4.15, 3.13], "mean_tensile_surface_stress_averaged_over_directions_N_per_m": 0.6, "outer_atoms_move_out_from_slab_middle_A": [{"Si": -0.23}, {"Y": -0.15}]}, "structure": {"cell": {"a": 8.795}, "sites": [["Y", "16c", 0.0658, 0.0658, 0.0658], ["Si", "12a", 0.375, 0, 0.25]], "relaxed_in": "r²SCAN", "starting_structure": "a calculated one, made by putting other elements into a structure from the Materials Project or the Crystallography Open Database and relaxing it with the learned potential PET-OMat", "slab": {"atoms": 42, "thickness_A": 13.2, "surface_cell": {"a": 8.79, "b": 8.79, "gamma": 90.0}}}, "ground_state": {"method": "r²SCAN", "program": "dft", "energy_above_hull_meV_per_atom": 6, "magnetic_order": "none"}, "notes_on_the_results": {"notes": ["Another cut of this face gives 1.29 J/m², as the mean of its two sides.", "Another cut of this face gives 1.41 J/m²."]}, "run_times": {"this_property": ["The learned potential PET-OMat, first guess at the structure, which DFT may not use (14 atoms): 10 s on 4 vCPUs (AMD EPYC).", "The learned potential PET-OMat, screening and relaxations of candidate slabs, 3 runs (at most 112 atoms): from 55 s to 2.4 min (both of those: 1 face) on 16 vCPUs, summing to 5.6 min.", "r²SCAN relaxation in a fixed cell, 5 runs (cell with vacuum): from 46 s (28 atoms, 25 k-points, 4 steps) to 2.7 min (84 atoms, 9 k-points, 5 steps) on 16 vCPUs (AMD EPYC), summing to 7.3 min.", "r²SCAN single point, 8 runs: from 32 s (14 atoms, 704 k-points) to 2.2 min (84 atoms, 20 k-points, cell with vacuum) on 16 vCPUs (AMD EPYC), summing to 12 min.", "r²SCAN single point, 2 runs: 57 s (14 atoms, 760 k-points) and 1.8 min (42 atoms, 49 k-points, cell with vacuum) on 16 vCPUs.", "r²SCAN single point (14 atoms, 735 k-points): 2.4 min on 4 vCPUs (Intel Xeon 6975P-C).", "r²SCAN single point (42 atoms, 49 k-points, cell with vacuum): 6 s on one H100 GPU.", "r²SCAN relaxation in a fixed cell (42 atoms, 25 k-points, cell with vacuum, 4 steps): 5 s on one H100 GPU.", "r²SCAN relaxation in a fixed cell (42 atoms, 25 k-points, cell with vacuum, 5 steps): 73 s on 16 vCPUs (AMD EPYC).", "r²SCAN single point with band energies (42 atoms, 49 k-points, bands at 16 k-points, cell with vacuum): 65 s on 16 vCPUs (AMD EPYC).", "Together these used 8.0 vCPU-hours and 11 s of an H100.", "These runs were for 7 cuts of its faces together."]}}